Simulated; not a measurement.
{"property": "capture of carriers at a defect's level", "host": "wurtzite AlN", "formula": "AlN", "space_group": "P6_3mc", "defect": "Cd on a site of Al", "symbol": "Cd_Al", "level": "(+1/0)", "series": ["Capture at the levels of Cd_Al in wurtzite AlN", "Capture at the (+1/0) level of Cd_Al in wurtzite AlN, alone and with a neighbouring defect", "Capture at the (+1/0) level of defects on a site of Al in wurtzite AlN", "Capture at the (+1/0) level of Cd on a cation's site, in several hosts"], "method": "Every value is calculated by DFT, and not measured, in our plane-wave PAW DFT code. Each is under its method's name: the screened hybrid HSE06; DD-r²SCAN, which is r²SCAN with a share of 1/ε∞ = 0.236 of unscreened exact exchange; the middle-range hybrid HISS; or plain r²SCAN, whose gap is too narrow. The cell has 160 sites, on r²SCAN's lattice, with one mean-value k-point and smooth cutoffs centred on 480 eV (HSE06 and HISS) and 510 eV (DD-r²SCAN and r²SCAN). Each charge's start came from a search of many sites, shapes and spins in r²SCAN and HSE06, on an earlier build. HSE06 relaxed those starts. To find two states that a downhill path joins, one charge's structure is then given the other charge and relaxed. Each method relaxed both states at those spins, and followed each along the line through the minima, with closed shells kept unpolarised. Lower electronic states were searched for at both minima's structures, and not at the other points. The points take a looser SCF tolerance than the default, which moved a test's energy by under 0.2 meV. Where the carrier leaves its orbital on the defect, the difference of the two curves is extended as a straight line. Levels have Kumagai and Oba's correction (Phys. Rev. B 89, 195205), and count from that method's own band edges. The ions beyond the cell are added, as a second vibration that a point charge displaces, to the relaxation energies, Huang–Rhys factors, light, barriers and cross-sections. Cross-sections follow Alkauskas, Yan and Van de Walle (Phys. Rev. B 90, 075202), on each method's anharmonic curves. All take HSE06's electron–phonon coupling with the bands within 26 meV of the edge, uncorrected for the cell's charge, and a point charge's Sommerfeld factor at HSE06's harmonic mean mass. That analysis is by our own code. There is no spin–orbit coupling, dispersion term, vibrational entropy or narrowing of the gap by vibrations.", "lab_check": {"result": "This kind missed most of the marks that were set before it was compared with measurements. Only its levels passed. The figures are HSE06's, mostly for Si, Ge and GaN, and no gate oxide or silicon nitride was checked.", "levels": "Passed in HSE06 and DD-r²SCAN, and missed in the other two. 55 of 57 were found, and missed by 0.13 eV on average (10% of the gap), and by up to 0.67. DD-r²SCAN's missed by 0.13, HISS's by 0.18 and r²SCAN's by 0.28. Differences within a host missed by 0.14 eV, which is 90% of their mean size, though those over 0.2 eV had the right sign in 93% of pairs. The only three in oxides (Ga₂O₃ and ZnO) were all about 0.4 eV too shallow (34 to 71% of their depth). HSE06's gaps of GaN and AlN are 8% too narrow, and the other hybrids' 5 to 16% too wide. Oxides' gaps may be further off.", "relaxation_energies": "Missed. 20 were too large by 0.17 eV on average (53% of the measured mean), as an offset and not a factor, and the other hybrids' were larger still. In GaN about 0.07 eV of that comes from how the measured ones are defined. Changes within a host were good to 28%, and those over 0.1 eV had the right sign in 96% of pairs. Ten phonon energies were 37% too low, largely as they leave out the ions beyond the cell.", "light": "Missed. All 16 energies were too low, by 0.45 eV on average (17%; DD-r²SCAN's missed by 12% and HISS's by 11%) and by up to 1.3 in ZnO, though changes over 0.2 eV within a host all had the right sign. Ten widths in GaN were within 11% on average, but their order was unreliable.", "cross_sections": "Missed badly. 30 of 44 got a value. The 16 that release under three times their relaxation energy were off by a median factor of 10, and by up to 10⁵. The other 14 were off by a median factor of about 6,000, and by up to 10¹⁰ or more, nearly all too low, as were all 7 at attractive centres.", "barriers": "Missed. The cross-sections' own had a value for only 11, which missed by 0.02 eV on average, or as much as their size. Of the 16 classical barriers on the curves, 8 were under 0.1 eV, and the rest were 0.12 to 2.3 eV. So a high barrier or a small cross-section here doesn't show that the real capture is slow."}, "known_error": "A random sample, of 69 levels of 25 defects, was repeated in HSE06 in a cell about twice as large, at one k-point. In gaps over 2 eV the levels moved by 0.3% of the gap on average, the relaxation energies by 1.5% of their mean and the barriers by 5% of theirs. In narrower gaps those were 1.3%, 7% and 27%, the last mostly in a few cases. Cross-sections typically moved under twofold, but at worst by over 10⁵ (in Ge). By the later, fuller set of those repeats, about one in nine distances between the minima, and one in seven Huang–Rhys factors, moved by 10% or more. Searching 26 crossings in all coordinates changed their barriers by about 20% of their mean, and lowered 5 by over 0.1 eV. In a small cell, VASP's HSE06 repeated 172 sums of the two relaxation energies to 0.3% of their mean in the wider gaps, and to 0.5% in the narrower. In one more it ended in another electronic state, and was 55% higher. A barrier that rests on an extended curve is rough. Searching 61 defects again, with three times the random moves, found a lower state at 7 of their 183 stable charges (4%).", "definitions": "Q is the mass-weighted distance along the straight line from the higher charge's minimum (x = 0) to the lower's (x = 1). A charge's relaxation energy is its energy at the other's structure above its own minimum. Its phonon energy is from the cell's curvature along Q about that minimum, and its Huang–Rhys factor counts the phonons in its relaxation. A barrier on the curves is the least classical energy at which the two states meet, with the carrier at its band's edge. Tunnelling or a crossing off the line can make a real activation energy far lower, and a repulsive centre's field adds to it. Marcus's is (released − λ)²/4λ, for the mean relaxation energy λ, where the two are within twofold. A capture is inverted if it releases more than the final charge's relaxation energy. Light's energies are vertical ones, between the level and that band's edge. They're given where they lie in the gap and both charges keep the carrier on the defect, and don't show that it glows. A width is at half height, for a Gaussian. It takes one vibration along the line for all those in the cell, and so is narrower than they would give wherever soft and stiff ones both take part. A cross-section is for direct capture by many phonons alone, into one final structure, and is the coefficient over √(3kT/m), with the density-of-states mass. It leaves out capture through excited or hydrogen-like states, other vibrations, Auger capture and light, so a real one can be far larger. The carrier is taken to be in its band, though many oxides trap holes by themselves. A host's atom between the sites, with an empty site beside it, has sometimes just swung aside by about 1 Å, with its bonds whole. A small v is a vacancy.", "band_gap_eV": {"HSE06": 5.59, "DD-r²SCAN": 6.65, "HISS": 6.62, "r²SCAN": 4.91}, "level_above_valence_band_eV": {"HSE06": 0.36, "DD-r²SCAN": 0.82, "HISS": 0.68, "r²SCAN": 0.03}, "distance_between_the_minima_u½Å": {"HSE06": 1.11, "DD-r²SCAN": 1.23, "HISS": 1.34, "r²SCAN": 0.87}, "longest_move_of_an_atom_Å": {"HSE06": 0.08, "DD-r²SCAN": 0.09, "HISS": 0.1, "r²SCAN": 0.06}, "part_of_each_relaxation_energy_from_ions_beyond_the_cell_eV": 0.2, "states": [{"charge": 1, "net_spin_μB": 2, "structure_in_HSE06": "One Cd lies on a 4-fold site of Al, with 4 N at 2.09 to 2.23 Å.", "relaxation_energy_eV": {"HSE06": 0.47, "DD-r²SCAN": 0.55, "HISS": 0.62, "r²SCAN": 0.36}, "phonon_energy_meV": {"HSE06": 44, "DD-r²SCAN": 44, "HISS": 44, "r²SCAN": 44}, "Huang_Rhys_factor": {"HSE06": 8.1, "DD-r²SCAN": 9.7, "HISS": 11.0, "r²SCAN": 5.5}}, {"charge": 0, "net_spin_μB": 1, "structure_in_HSE06": "One Cd lies on a 4-fold site of Al, with 4 N at 2.12 to 2.26 Å.", "relaxation_energy_eV": {"HSE06": 0.51, "DD-r²SCAN": 0.61, "HISS": 0.7, "r²SCAN": 0.4}, "phonon_energy_meV": {"HSE06": 49, "DD-r²SCAN": 50, "HISS": 51, "r²SCAN": 50}, "Huang_Rhys_factor": {"HSE06": 8.1, "DD-r²SCAN": 9.9, "HISS": 12.0, "r²SCAN": 5.8}}], "electron_capture": {"reaction": "Cd_Al(+1) + e⁻ → Cd_Al(0)", "centre": "attractive", "energy_released_eV": {"HSE06": 5.23, "DD-r²SCAN": 5.82, "HISS": 5.94, "r²SCAN": 4.88}, "barrier_rests_on_an_extended_curve_in": "HSE06, DD-r²SCAN, HISS and r²SCAN", "barrier_on_the_curves_eV": {"HSE06": "over 2.5", "DD-r²SCAN": "over 2.5", "HISS": "over 2.5", "r²SCAN": "over 2.5"}, "Marcus's_barrier_eV": {"HSE06": "over 2.5", "DD-r²SCAN": "over 2.5", "HISS": "over 2.5", "r²SCAN": "over 2.5"}, "emitted_light_eV": {"HSE06": 4.72, "DD-r²SCAN": 5.21, "HISS": 5.24, "r²SCAN": 4.48}, "its_width_at_0_K_eV": {"HSE06": 0.43, "DD-r²SCAN": 0.46, "HISS": 0.5, "r²SCAN": 0.41}, "absorbed_light_that_frees_the_carrier_eV": {"DD-r²SCAN": 6.37, "HISS": 6.55}, "doubts_on_the_cross_section": "In HSE06 the capture releases over three times its relaxation energy, where one vibration gives far too little, and other routes usually take over. An attractive centre often captures much faster through its hydrogen-like states.", "direct_multiphonon_cross_section_at_300_K_cm²": {"HSE06": "under 1e-24", "DD-r²SCAN": "under 1e-24", "HISS": "under 1e-24", "r²SCAN": "under 1e-24"}, "in_HSE06": {"coupling_eV_per_u½Å": 0.0053, "coupling_taken_at": "Cd_Al(0)", "Sommerfeld_factor_at_300_K": 11.0}}, "hole_capture": {"reaction": "Cd_Al(0) + h⁺ → Cd_Al(+1)", "centre": "neutral", "energy_released_eV": {"HSE06": 0.36, "DD-r²SCAN": 0.82, "HISS": 0.68, "r²SCAN": 0.03}, "barrier_rests_on_an_extended_curve_in": "DD-r²SCAN and HISS", "barrier_on_the_curves_eV": {"HSE06": 0.01, "DD-r²SCAN": 0.04, "HISS": 0.0, "r²SCAN": 0.08}, "Marcus's_barrier_eV": {"HSE06": 0.01, "DD-r²SCAN": 0.03, "HISS": 0.0, "r²SCAN": 0.08}, "emitted_light_eV": {"DD-r²SCAN": 0.27, "HISS": 0.06}, "absorbed_light_that_frees_the_carrier_eV": {"HSE06": 0.88, "DD-r²SCAN": 1.44, "HISS": 1.38, "r²SCAN": 0.42}, "doubts_on_the_cross_section": "The coupling along the line is very weak, as it is where symmetry forbids it, so other vibrations, or a band just past the edge, may carry the capture.", "direct_multiphonon_cross_section_at_300_K_cm²": {"HSE06": 1.1e-17, "DD-r²SCAN": 7.7e-18, "HISS": 1.8e-17, "r²SCAN": 4.6e-19}, "its_range_among_the_hybrids_in_decades": 0.4, "in_HSE06": {"coupling_eV_per_u½Å": 0.0018, "coupling_taken_at": "Cd_Al(+1)", "Sommerfeld_factor_at_300_K": 1.0, "coefficient_at_300_K_cm³_per_s": 1e-10, "cross_section_cm²": {"150 K": 1.7e-17, "450 K": 8.4e-18}, "its_activation_energy_near_300_K_eV": -0.02}}, "agreement_between_methods": {"the_level_lies": {"in the gap's lower half": "HSE06, DD-r²SCAN, HISS and r²SCAN"}, "the_lower_barrier_on_the_curves_is": {"the hole's": "HSE06, DD-r²SCAN, HISS and r²SCAN"}, "the_electron's_capture_is": {"inverted": "HSE06, DD-r²SCAN, HISS and r²SCAN"}, "the_hole's_capture_is": {"not inverted": "HSE06 and r²SCAN", "inverted": "DD-r²SCAN and HISS"}, "range_of_λ_among_the_hybrids_as_percent_of_its_mean": 28}, "atoms_in_HSE06": {"orbital_that_takes_the_carrier": "By Löwdin's projections at x = 0.5 and one k-point, which can make like atoms differ, it has 38% on N3 (mostly p), 17% on N2 (mostly p), 8% on N1 (mostly p), 6% on Cd1 (mostly d) and 6% on N6 (mostly p), and 4% on the half of the atoms that is furthest from the defect.", "bonds_and_near_distances_that_change_most_Å_from_+1_to_0": ["N3–Cd1 2.210 → 2.124", "N3–Al3 1.895 → 1.835", "Al4–N3 1.889 → 1.835", "Al2–N3 1.922 → 1.869", "N2–Al1 1.877 → 1.835", "N1–Cd1 2.085 → 2.126"], "columns": "atom | place at x = 0, in Å from the defect's middle | move to x = 1, in Å | moments at x = 0 and 1, in μB | Bader charges likewise", "nearest_atoms": ["Cd1 | 0.00 0.00 0.00 | -0.05 -0.04 0.00 | 0.16 0.08 | 1.03 1.00", "N1 | -0.08 2.00 -0.58 | 0.03 0.00 0.01 | 0.10 0.05 | -2.17 -2.24", "N2 | 1.70 -1.10 -0.58 | 0.02 0.02 0.01 | 0.21 0.05 | -2.09 -2.24", "N3 | -1.83 -1.08 -0.60 | 0.01 0.01 0.03 | 0.49 0.05 | -1.86 -2.24", "N4 | -0.05 -0.06 2.23 | 0.00 0.01 0.03 | 0.47 0.50 | -1.89 -1.88", "Al1 | 3.11 -0.05 0.09 | -0.01 -0.01 -0.01 | 0.01 0.00 | 2.48 2.48", "Al2 | -1.63 -0.97 -2.51 | -0.01 0.00 0.08 | 0.02 0.01 | 2.48 2.48", "Al3 | -3.23 -0.01 0.10 | 0.02 -0.05 -0.03 | 0.02 0.00 | 2.48 2.48", "Al4 | -1.62 -2.83 0.10 | -0.02 0.05 -0.02 | 0.02 0.00 | 2.48 2.49", "N5 | 4.63 -0.96 -0.52 | 0.01 0.01 0.00 | 0.03 0.00 | -2.46 -2.48", "N6 | -4.72 -0.95 -0.52 | -0.03 0.00 0.01 | 0.05 0.00 | -2.44 -2.48"]}, "curves_in_HSE06": {"columns": "x | Q in u½Å | the cell's energy in eV above its own minimum, of Cd_Al(+1) | of Cd_Al(0). Brackets mark a point that the curve leaves out, as one charge's electrons are changing their state there or before it, and a dash one that wasn't obtained.", "points": ["-3.15 | -3.48 | 2.590 | –", "-2.28 | -2.53 | 1.392 | –", "-1.48 | -1.64 | 0.594 | –", "-0.71 | -0.78 | 0.138 | (0.680)", "0.00 | 0.00 | 0.000 | 0.312", "0.25 | 0.28 | 0.017 | 0.186", "0.50 | 0.55 | 0.069 | 0.085", "0.75 | 0.83 | 0.156 | 0.022", "1.00 | 1.11 | 0.275 | 0.000", "1.64 | 1.81 | (0.584) | 0.150", "2.26 | 2.50 | – | 0.613", "2.88 | 3.19 | – | 1.413", "3.52 | 3.89 | – | 2.614"]}, "host_crystal": {"primitive_cell_Å": ["3.1071 0.0000 0.0000", "-1.5536 2.6908 0.0000", "0.0000 0.0000 4.9789"], "supercell_matrix": [[-4, 0, 0], [1, -2, 2], [2, 5, 0]], "nearest_image_Å": 12.4, "means_over_directions_in_r²SCAN": {"optical_permittivity": 4.24, "static_permittivity": 8.23, "mean_longitudinal_optical_phonon_meV": 113}, "masses_of_one_band_and_valley_in_HSE06": {"electron": {"density_of_states": 0.3, "harmonic_mean": 0.3}, "hole": {"density_of_states": 1.6, "harmonic_mean": 0.64}}}, "run_times": ["HSE06 relaxation and search for lower electronic states in our DFT code, 3 runs (160 atoms): 15 to 23 s each on one H200.", "HSE06 in our DFT code: both charges' relaxations, the points of both curves, and the searches for lower electronic states (160 atoms): 156 s on one H100.", "HSE06 relaxation of the perfect supercell, and band edges in the primitive cell, in our DFT code (160 atoms): 16 s on one H200.", "HSE06 electron–phonon couplings with the band edges in our DFT code (160 atoms): 114 s on one H100.", "DD-r²SCAN in our DFT code: both charges' relaxations, the points of both curves, and the searches for lower electronic states (160 atoms): 184 s on one H100.", "DD-r²SCAN relaxation of the perfect supercell, and band edges in the primitive cell, in our DFT code (160 atoms): 17 s on one H200.", "HISS in our DFT code: both charges' relaxations, the points of both curves, and the searches for lower electronic states (160 atoms): 178 s on one H200.", "HISS relaxation of the perfect supercell, and band edges in the primitive cell, in our DFT code (160 atoms): 34 s on one H200.", "r²SCAN in our DFT code: both charges' relaxations, the points of both curves, and the searches for lower electronic states (160 atoms): 291 s on 32 vCPUs (AMD EPYC).", "r²SCAN relaxation of the perfect supercell, and band edges in the primitive cell, in our DFT code (160 atoms): 12 s on one H200."]}